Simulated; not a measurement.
{"formula": "NaCaB5O6(OH)6·5H2O", "space_group": "P-1", "property": "relaxed structure and ground state", "method": {"name": "BEEF-vdW", "program": "VASP 6.6.1", "in_general": "The crystal is relaxed with density functional theory in VASP, a plane-wave PAW code, using BEEF-vdW, a nonlocal van der Waals functional that was trained on molecules, solids and surfaces, with spin. DFT starts from a learned potential's guess (PET-MAD or PET-OMat) where that lies near the starting structure, and from the starting structure too where the guess goes far. A few collinear magnetic orders are tried wherever a moment survives, and the relaxation keeps the starting symmetry unless such an order lowers it. All this is at 0 K, for perfectly ordered crystals, without zero-point energy, spin–orbit coupling or a Hubbard U. VASP gives the energies, forces and stresses, and our own optimiser moves the atoms and the cell, with the stress corrected for the finite cutoff."}, "caution": "Some of these results are doubtful; see the notes after them.", "values": {"volume_Å3_per_atom": 9.13, "density_g_per_cm3": 1.84, "formation_energy_eV_per_atom": -1.589, "band_gap_eV": 4.99, "least_direct_gap_eV": 5.0, "magnetic_order": "none"}, "structure": {"cell": {"a": 6.802, "b": 9.039, "c": 13.142, "alpha": 104.97, "beta": 90.34, "gamma": 109.88}, "sites": [["Na", "2i", 0.2428, 0.4779, 0.0018], ["Ca", "2i", 0.3078, 0.1403, 0.5231], ["H", "2i", 0.0374, 0.7935, 0.5497], ["H", "2i", 0.0823, 0.5706, 0.8378], ["H", "2i", 0.081, 0.084, 0.7071], ["H", "2i", 0.0933, 0.1066, 0.9191], ["H", "2i", 0.1264, 0.1458, 0.1158], ["H", "2i", 0.1193, 0.3811, 0.3171], ["H", "2i", 0.1451, 0.8243, 0.8153], ["H", "2i", 0.2012, 0.4315, 0.6289], ["H", "2i", 0.3013, 0.0734, 0.7255], ["H", "2i", 0.3241, 0.1894, 0.9698], ["H", "2i", 0.2773, 0.5879, 0.472], ["H", "2i", 0.326, 0.807, 0.0892], ["H", "2i", 0.3318, 0.8, 0.9678], ["H", "2i", 0.4405, 0.5282, 0.6356], ["H", "2i", 0.4083, 0.3706, 0.8061], ["H", "2i", 0.4927, 0.4416, 0.1755], ["B", "2i", 0.1019, 0.6587, 0.2306], ["B", "2i", 0.2146, 0.7698, 0.4243], ["B", "2i", 0.2175, 0.1848, 0.2739], ["B", "2i", 0.3311, 0.9521, 0.2998], ["B", "2i", 0.4299, 0.8275, 0.7705], ["O", "2i", -0.002, 0.4735, 0.8584], ["O", "2i", 0.0642, 0.1096, 0.1755], ["O", "2i", 0.0739, 0.8439, 0.4921], ["O", "2i", 0.0861, 0.6362, 0.33], ["O", "2i", 0.1645, 0.313, 0.35], ["O", "2i", 0.1838, 0.1951, 0.9775], ["O", "2i", 0.2102, 0.8041, 0.2114], ["O", "2i", 0.2134, 0.0637, 0.3303], ["O", "2i", 0.2308, 0.1427, 0.7067], ["O", "2i", 0.2454, 0.7665, 0.8165], ["O", "2i", 0.3301, 0.4267, 0.5991], ["O", "2i", 0.3281, 0.7054, 0.4878], ["O", "2i", 0.375, 0.9027, 0.3933], ["O", "2i", 0.3885, 0.7714, 0.0247], ["O", "2i", 0.4338, 0.2562, 0.2386], ["O", "2i", 0.4673, 0.967, 0.7399], ["O", "2i", 0.4845, 0.472, 0.8596]], "relaxed_in": "BEEF-vdW", "starting_structure": "a measured one from the Crystallography Open Database", "before_relaxation": {"space_group": "P-1", "cell": {"a": 6.678, "b": 8.816, "c": 12.87, "alpha": 104.98, "beta": 90.36, "gamma": 109.05}, "sites": [["Na", "2i", 0.2438, 0.4774, 0.0015], ["Ca", "2i", 0.3042, 0.1422, 0.5256], ["H", "2i", 0.025, 0.807, 0.545], ["H", "2i", 0.078, 0.555, 0.842], ["H", "2i", 0.088, 0.092, 0.718], ["H", "2i", 0.113, 0.12, 0.931], ["H", "2i", 0.122, 0.134, 0.127], ["H", "2i", 0.128, 0.379, 0.331], ["H", "2i", 0.147, 0.811, 0.813], ["H", "2i", 0.229, 0.439, 0.627], ["H", "2i", 0.285, 0.086, 0.73], ["H", "2i", 0.294, 0.192, 0.973], ["H", "2i", 0.302, 0.603, 0.478], ["H", "2i", 0.336, 0.798, 0.078], ["H", "2i", 0.338, 0.809, 0.979], ["H", "2i", 0.418, 0.513, 0.634], ["H", "2i", 0.421, 0.392, 0.816], ["H", "2i", 0.487, 0.445, 0.165], ["B", "2i", 0.1005, 0.6536, 0.23], ["B", "2i", 0.2166, 0.7656, 0.4263], ["B", "2i", 0.2179, 0.1891, 0.276], ["B", "2i", 0.3315, 0.9494, 0.2998], ["B", "2i", 0.4276, 0.8263, 0.7697], ["O", "2i", 0.0025, 0.4776, 0.8597], ["O", "2i", 0.0631, 0.1132, 0.1772], ["O", "2i", 0.0735, 0.842, 0.4932], ["O", "2i", 0.0888, 0.6299, 0.3308], ["O", "2i", 0.1639, 0.3183, 0.3531], ["O", "2i", 0.185, 0.1925, 0.9794], ["O", "2i", 0.2071, 0.8015, 0.211], ["O", "2i", 0.216, 0.065, 0.3323], ["O", "2i", 0.224, 0.1462, 0.7106], ["O", "2i", 0.2405, 0.7617, 0.813], ["O", "2i", 0.3302, 0.4293, 0.6021], ["O", "2i", 0.3317, 0.7008, 0.4915], ["O", "2i", 0.3792, 0.8976, 0.3934], ["O", "2i", 0.3893, 0.7748, 0.0235], ["O", "2i", 0.4333, 0.2591, 0.2398], ["O", "2i", 0.4664, 0.9711, 0.7424], ["O", "2i", 0.487, 0.4707, 0.8586]]}}, "measured": ["Measured at an unlisted temperature: a = 6.678 Å, b = 8.816 Å, c = 12.870 Å, α = 104.98°, β = 90.36° and γ = 109.05° (Ghose et al., American Mineralogist 63, 160, 1978; COD 9000600). The relaxed volume is 6.1% larger. In the measured cell, the relaxed fractional coordinates put every atom but H within 0.08 Å of its measured place, and every H within 0.22 Å. A measured place of H is often rough, above all where it was found with X-rays, which hardly see H and put it too near the atom that it is bonded to."], "notes_on_the_results": {"notes": ["Relaxed NaCaB₅O₆(OH)₆·5H₂O: space group P-1, 80 atoms in the primitive cell, 9.13 Å³ per atom, 1.84 g/cm³", "Neighbours: Na has 6 O at 2.38 to 2.52 Å [NaO₆ octahedron, angles 83 to 103°]. Ca has 8 O at 2.42 to 2.66 Å. H1, H14 and H15 have 1 O at 0.97 Å, and face 1 O at 2.08 to 2.11 Å (O–H···O 153 to 173°). H2, H3, H4, H5, H8, H9, H10, H12, H13 and H16 have 1 O at 0.97 to 0.98 Å, and face 1 O at 1.75 to 1.99 Å (O–H···O 153 to 176°). H6 and H11 have 1 O at 0.96 Å, and face 1 O at 2.36 to 2.44 Å (O–H···O 149 to 153°). H7 has 1 O at 0.99 Å, and faces 1 O at 1.72 Å (O–H···O 167°). B1 and B5 have 3 O at 1.36 to 1.41 Å. B2, B3 and B4 have 4 O at 1.46 to 1.52 Å. O1 has 1 H at 0.98 Å, 1 B at 1.41 Å and 2 Na at 2.49 and 2.52 Å. O2, O5 and O10 have 1 H at 0.96 to 0.99 Å and 1 B at 1.40 to 1.51 Å. O3 has 1 H at 0.97 Å, 1 B at 1.52 Å and 2 Ca at 2.53 and 2.66 Å. O4, O7, O15 and O16 have 2 B at 1.36 to 1.52 Å (120 to 122° apart). O6 and O14 have 2 H at 0.97 to 0.98 Å (105 to 108° apart) and 1 Na at 2.38 to 2.43 Å. O8 has 2 B at 1.46 and 1.47 Å (122° apart) and 1 Ca at 2.47 Å. O9 and O11 have 2 H at 0.97 to 0.98 Å (105 to 106° apart) and 1 Ca at 2.47 Å. O12 has 1 H at 0.96 Å, 1 B at 1.48 Å and 1 Ca at 2.42 Å. O13 has 2 B at 1.47 Å (121° apart) and 2 Ca at 2.55 and 2.60 Å. O17 has 2 H at 0.97 Å (106° apart) and 2 Na at 2.43 and 2.50 Å (Na–O–Na 87°). The shortest Na–Na distance is 3.39 Å.", "The strongest bonds, judged by their lengths, form layers, and the shortest contact between those is H–O at 1.84 Å. Between atoms other than H it is O–O at 2.81 Å.", "DFT ends in this structure from a learned potential's guess. From the starting structure it ends in a similar one, which isn't clearly lower.", "Formation energy: −1.589 eV per atom, from bcc Na (space group Im-3m), fcc Ca (space group Fm-3m), H₂ molecules, α-rhombohedral B (space group R-3m) and O₂ molecules.", "Magnetism: no moments survive from a start with parallel spins.", "Band gap (BEEF-vdW): 4.99 eV, indirect, from the zone-boundary point k = (0, 0.5, −0.5) to Γ. The least direct gap is 5.00 eV, at Γ. Here k is in the reciprocal axes of the conventional cell."]}, "run_times": {"this_calculation": ["The learned potential PET-MAD, first guess at the structure, which DFT may not use (80 atoms): 41 s on 4 vCPUs (AMD EPYC).", "VASP, BEEF-vdW single point, 2 runs (80 atoms, 8 k-points, spin-polarised, light settings): 7.3 to 14 min each on 32 vCPUs.", "The learned potential PET-OMat, finite-difference Hessian to precondition DFT's relaxation, 5 runs (80 atoms): 41 to 64 s each on 4 vCPUs, summing to 4.5 min.", "VASP, BEEF-vdW relaxation, 5 runs (80 atoms): from 30 min (30 k-points, 3 steps) to 79 min (6 k-points, 26 steps) on 32 vCPUs, summing to 3.9 h.", "VASP, BEEF-vdW single point with band energies (80 atoms, 18 k-points, bands at 131 k-points): 37 min on 32 vCPUs (Intel Xeon).", "Together these used 157 vCPU-hours."]}}